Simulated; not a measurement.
{"formula": "La4PtAu3", "space_group": "Pmm2", "property": "orbital make-up of the electronic states", "method": {"name": "r²SCAN, with Löwdin's projections of the states", "program": "our DFT code", "known_error": "In our tests on 61 crystals, our DFT code and VASP agreed within 0.05 eV on a centre and 1 point on a share nine times in ten, but another choice of orbitals often changes a share by 10 to 60% of itself, and typically moves a centre by 0.1 eV, or by 0.3 for an early metal's d and 0.7 for a metal's p."}, "notes": ["Our DFT code projects the states on free atoms' orbitals, made orthogonal by Löwdin's method, and our own script averages over energy, so counts and shares are approximate.", "A shell's centre is the mean energy of the middle 80% of its filled states, over all its element's atoms, and its marks are the means around their 10% and 90% points. Its count includes its share of the bonds, so a formally empty shell has one too.", "Energies are from the Fermi level, and states are counted down to −12 eV, or −17 for La 5d. A shell may have gaps between its marks, so its centre is a mean and needn't be a level. Weight in a distant band can pull a mark far out, and the centre too.", "Densities of states are of both spins, and are converged to about 5%, except beside narrow peaks and in dips. Those at the Fermi level are averaged over about 0.1 eV, so beside a steep edge they take in its tail.", "The rest of the states lies in shells that aren't named, such as most elements' outer s, or in no orbital, as between the atoms. Most metals' empty p shells aren't projected on, so their neighbours' counts and shares take in part of that weight.", "The d shell of La is wide enough to take in part of the neighbours' states, so its weight in the filled states and at the Fermi level can be too high.", "The f shell of La is empty in the free atom, so its count is mixed in from other states, and its weight in the filled states and at the Fermi level depends much on the projection.", "These states are calculated without spin–orbit coupling, which would split Au 5d and Pt 5d."], "values": {"filled_shells": {"La 5d": {"electrons_per_atom": 2.2, "centre_eV": -2.29, "lower_mark_eV": -5.4, "upper_mark_eV": -0.2}, "La 4f": {"electrons_per_atom": 0.2, "centre_eV": -2.29, "lower_mark_eV": -5.3, "upper_mark_eV": -0.2}, "Pt 5d": {"electrons_per_atom": 8.9, "centre_eV": -3.24, "lower_mark_eV": -4.2, "upper_mark_eV": -2.7}, "Au 5d": {"electrons_per_atom": 9.5, "centre_eV": -5.06, "lower_mark_eV": -5.6, "upper_mark_eV": -4.2}}, "states_at_the_fermi_level_per_eV_per_atom": 0.82, "mean_states_per_eV_per_atom_in_ranges_from_the_fermi_level": {"−1.5 to 0 eV": 0.56, "−0.3 to 0 eV": 0.84, "0 to 0.3 eV": 0.66, "0 to 1.5 eV": 1.14}, "shares_at_the_fermi_level_percent": {"La 5d": 65, "La 4f": 7, "Au 5d": 2, "Pt 5d": 2, "the rest": 24}, "states_at_the_fermi_level_per_eV_per_atom_of_its_element": {"La 5d": 1.06, "La 4f": 0.11, "Pt 5d": 0.11, "Au 5d": 0.052}}, "structure": {"cell": {"a": 3.991, "b": 4.754, "c": 11.424}, "sites": [["La", "1a", 0, 0, 0], ["La", "1b", 0, 0.5, 0.2807], ["La", "1c", 0.5, 0, 0.5189], ["La", "1d", 0.5, 0.5, 0.7796], ["Pt", "1a", 0, 0, 0.7361], ["Au", "1b", 0, 0.5, 0.5571], ["Au", "1c", 0.5, 0, 0.2324], ["Au", "1d", 0.5, 0.5, 0.0572]], "relaxed_in": "r²SCAN", "starting_structure": "a calculated one from the Alexandria database"}, "ground_state": {"method": "r²SCAN", "program": "our DFT code", "energy_above_hull_meV_per_atom": 4, "magnetic_order": "none"}, "notes_on_the_results": {"notes": ["Within 1.5 eV of the Fermi level the density of states, per eV and atom and averaged over about 0.1 eV, is highest (1.77) at +1.30 eV. Within 1.5 eV of the Fermi level it is lowest (0.14) at the lower end of that range."]}, "run_times": {"this_property": ["Our DFT code, r²SCAN single point with density of states (8 atoms, 216 k-points, 1,428-point k-mesh for the density of states): 56 s on 16 vCPUs (AMD EPYC)."]}}